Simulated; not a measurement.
{"formula": "RbPbVCl6", "space_group": "P312", "property": "magnetic ground state among collinear orders", "method": {"name": "r²SCAN+U+rVV10 (U = 1 eV on V)", "program": "dft", "known_error": "On oxides and halides with a U in our tests, it told rightly whether a magnet has a net moment or is an antiferromagnet in 158 of 184, missed measured ordered moments by 0.3 μB on average, and gave an order to 10 of 11 that really have none. Its competing phases and elements may have used any of our builds. Put on one zero, their energies agreed within 0.13 meV per atom in nine of ten, but about one magnetic run in fifty ended in another state."}, "notes": ["The moments are spins alone, and a site's is that within a sphere whose radius is about 0.4 of its atom's shortest bond.", "The values with spin–orbit coupling rest on a further run, with no atom moved and the spins started along c. All the others leave it out.", "In our tests on five chlorides and bromides, the gap in r²SCAN with a U was up to 1.5 eV too narrow."], "caution": "Some of these results are doubtful; see the notes after them.", "values": {"magnetic_order": "ferromagnetic", "kind_of_order_is_decided_in_this_method": false, "net_moment_μB_per_formula_unit": 2.0, "magnetisation_T": 0.083, "site_moments_μB": {"V": 1.76}, "with_spin_orbit": {"sizes_of_spin_moments_μB": {"V": 1.76}, "net_spin_moment_μB_per_formula_unit": 2.0}, "without_it_on_the_same_k_points": {"sizes_of_spin_moments_μB": {"V": 1.76}, "net_spin_moment_μB_per_formula_unit": 2.0}, "list_of_orders": [{"order": "parallel spins", "energy_meV_per_magnetic_atom": 0}, {"order": "spins opposed in all of the V–V pairs at 6.67 Å and none at 6.99 Å", "energy_meV_per_magnetic_atom": 0.0}, {"order": "spins opposed in none of the V–V pairs at 6.67 Å and 2/3 at 6.99 Å", "energy_meV_per_magnetic_atom": 1.0}, {"order": "spins opposed in all of the V–V pairs at 6.67 Å and 2/3 at 6.99 Å", "energy_meV_per_magnetic_atom": 1.0}]}, "structure": {"cell": {"a": 6.992, "c": 6.672}, "sites": [["Rb", "1a", 0, 0, 0], ["Pb", "1d", "1/3", "2/3", 0.5], ["V", "1f", "2/3", "1/3", 0.5], ["Cl", "6l", 0.3921, 0.0507, 0.7105]], "relaxed_in": "r²SCAN+U+rVV10 (U = 1 eV on V)", "starting_structure": "a calculated one from the Alexandria database"}, "ground_state": {"method": "r²SCAN+U+rVV10", "program": "dft", "energy_above_hull_meV_per_atom": 66}, "notes_on_the_results": {"notes": ["By their coarse meshes of k-points, the list's energies can be several meV off.", "The magnetic order is undecided, since the lowest states are too close to rank with confidence. One of them has opposed spins and no net moment, and the values are for another.", "This is the lowest state found from five collinear starts. The list's distances and energies, per V, are from rougher runs with fewer k-points, on the structure relaxed from parallel spins. With the full k-points, and relaxed only where that promised a gain, the best other state lies within 0.1 meV per V of it. In the rougher runs, an opposed order at +1.0 meV per V has a gap in r²SCAN+U+rVV10 that is 0.15 eV wider than parallel spins'. The list leaves out the state without moments, which lies at +2041.", "The electrons with a U may settle in several states, and this is the lowest that a search found in this cell."]}}